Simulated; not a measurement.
{"formula": "Li6Mg3Zn", "space_group": "P2_1/m", "property": "orbital make-up of the electronic states", "method": {"name": "r²SCAN, with Löwdin's projections of the states", "program": "our DFT code", "known_error": "In our tests on 61 crystals, our DFT code and VASP agreed within 0.05 eV on a centre and 1 point on a share nine times in ten, but another choice of orbitals often changes a share by 10 to 60% of itself, and typically moves a centre by 0.1 eV, or by 0.3 for an early metal's d and 0.7 for a metal's p."}, "notes": ["Our DFT code projects the states on free atoms' orbitals, made orthogonal by Löwdin's method, and our own script averages over energy, so counts and shares are approximate.", "A shell's centre is the mean energy of the middle 80% of its filled states, over all its element's atoms, and its marks are the means around their 10% and 90% points. Its count includes its share of the bonds, so a formally empty shell has one too.", "In our tests against measurement (in arXiv:1505.05245 and arXiv:2007.11150), r²SCAN put the d states of Zn and Cd 1.6 to 3.2 eV too high.", "Energies are from the Fermi level, and states are counted down to −17 eV. A shell may have gaps between its marks, so its centre is a mean and needn't be a level. Weight in a distant band can pull a mark far out, and the centre too.", "Densities of states are of both spins, and are converged to about 5%, except beside narrow peaks and in dips. Those at the Fermi level are averaged over about 0.1 eV, so beside a steep edge they take in its tail."], "caution": "Some of these results are doubtful; see the notes after them.", "values": {"filled_shells": {"Zn 3d": {"electrons_per_atom": 10.0, "centre_eV": -7.08, "lower_mark_eV": -7.2, "upper_mark_eV": -7.0}}, "states_at_the_fermi_level_per_eV_per_atom": 0.39, "mean_states_per_eV_per_atom_in_ranges_from_the_fermi_level": {"−1.5 to 0 eV": 0.38, "−0.3 to 0 eV": 0.41, "0 to 0.3 eV": 0.36, "0 to 1.5 eV": 0.3}, "shares_at_the_fermi_level_percent": {"the rest": 100}, "states_at_the_fermi_level_per_eV_per_atom_of_its_element": {"Zn 3d": 0.003}}, "structure": {"cell": {"a": 8.164, "b": 4.77, "c": 10.084, "beta": 106.8}, "sites": [["Li", "2e", 0.0392, 0.25, 0.3875], ["Li", "2e", 0.1445, 0.25, 0.6952], ["Li", "2e", 0.2194, 0.25, 0.9871], ["Li", "2e", 0.4436, 0.25, 0.604], ["Li", "2e", 0.6679, 0.25, 0.2032], ["Li", "2e", 0.8737, 0.25, 0.824], ["Mg", "2e", 0.3414, 0.25, 0.2901], ["Mg", "2e", 0.56, 0.25, 0.9083], ["Mg", "2e", 0.7456, 0.25, 0.5118], ["Zn", "2e", 0.9526, 0.25, 0.103]], "relaxed_in": "r²SCAN", "starting_structure": "a calculated one from the Alexandria database"}, "ground_state": {"method": "r²SCAN", "program": "our DFT code", "energy_above_hull_meV_per_atom": 21, "magnetic_order": "none"}, "notes_on_the_results": {"notes": ["Within 1.5 eV of the Fermi level the density of states, per eV and atom and averaged over about 0.1 eV, is highest (0.46) at −0.40 eV. It stays above half of that from −1.88 to +1.48 eV, which reaches beyond those 1.5 eV. Within 1.5 eV of the Fermi level it is lowest (0.23) at the upper end of that range.", "The rest of the states lies in shells that aren't named, such as most elements' outer s, or in no orbital, as between the atoms. At the Fermi level it is so large that the named shells are a poor description. Most metals' empty p shells aren't projected on, so their neighbours' counts and shares take in part of that weight."]}, "run_times": {"this_property": ["Our DFT code, r²SCAN single point with density of states (20 atoms, 160 k-points, 882-point k-mesh for the density of states): 44 s on 16 vCPUs (Intel Xeon)."]}}